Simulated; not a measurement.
{"formula": "La3Ga5SnO14", "space_group": "P321", "property": "electronic permittivity and Born charges", "method": {"name": "HSE06 perturbation theory, with the ions held, on the structure from r²SCAN", "program": "dft", "known_error": "In our tests of HSE06 on 19 crystals without moments, the electronic permittivity was typically 2% from the measured one, and at worst 35% too low."}, "notes": ["Those differ slightly, which adds to the error of any difference between the runs, and can by itself fail a check.", "The indices and the reflectance, at normal incidence, hold well below the gap and above the vibrations, and the polarisability is by Clausius and Mossotti's relation. A single permittivity is a mean over directions, and the single index and the reflectance follow from the mean electronic permittivity. The principal indices are listed lowest first, and the birefringence is their spread.", "Tensors have x along a and y in the plane of a and b, and a Born tensor is that of the atom at its site's listed position, with a row for each direction of the field. An element's sites are numbered in the structure's order.", "The structure's stability wasn't tested in HSE06.", "The values leave out spin–orbit coupling.", "The remaining notes are on the crystal's structure and ground state.", "The gap in r²SCAN is typically 20 to 30% too narrow, by our tests."], "caution": "Some of these results are doubtful; see the notes after them.", "structure": {"cell": {"a": 8.281, "c": 5.167}, "sites": [["La", "3e", 0.4279, 0, 0], ["Ga", "2d", "1/3", "2/3", 0.4697], ["Ga", "3f", 0.7558, 0, 0.5], ["Sn", "1a", 0, 0, 0], ["O", "2d", "1/3", "2/3", 0.8191], ["O", "6g", 0.0828, 0.2266, 0.7585], ["O", "6g", 0.147, 0.6886, 0.3049]], "relaxed_in": "r²SCAN", "starting_structure": "a measured one from the Crystallography Open Database"}, "values": {"electronic_permittivity": 3.6, "refractive_index": 1.9, "principal_refractive_indices": [1.892, 1.892, 1.909], "birefringence": 0.017, "reflectance_below_the_gap": 0.096, "electronic_polarisability_Å3_per_formula_unit": 34.0, "electronic_permittivity_tensor": [[3.58, 0, 0], [0, 3.58, 0], [0, 0, 3.64]], "born_charges_e": [{"site": "La", "mean": 4.09, "tensor": [[4.4, 0, 0], [0, 4.11, -0.13], [0, -0.06, 3.75]]}, {"site": "Ga1", "mean": 2.64, "tensor": [[2.51, -0.1, 0], [0.1, 2.51, 0], [0, 0, 2.9]]}, {"site": "Ga2", "mean": 3.03, "tensor": [[3.08, 0, 0], [0, 2.77, 0.17], [0, -0.05, 3.24]]}, {"site": "Sn", "mean": 3.94, "tensor": [[3.86, 0, 0], [0, 3.86, 0], [0, 0, 4.12]]}, {"site": "O1", "mean": -2.19, "tensor": [[-2.13, 0.06, 0], [-0.06, -2.13, 0], [0, 0, -2.31]]}, {"site": "O2", "mean": -2.19, "tensor": [[-2.09, 0.23, 0.55], [0.21, -2.22, 0.13], [0.51, 0.04, -2.27]]}, {"site": "O3", "mean": -2.17, "tensor": [[-2.39, 0.15, 0.06], [0.07, -2.02, -0.37], [0.06, -0.37, -2.1]]}]}, "ground_state": {"method": "r²SCAN", "program": "dft", "energy_above_hull_meV_per_atom": 0, "magnetic_order": "none"}, "notes_on_the_results": {"notes": ["The field's k-mesh was a little too coarse. So HSE06's response is corrected by two thirds of the change that r²SCAN shows from that mesh to a converged one, since HSE06's electronic permittivity changed by about that share in our tests. Uncorrected, the mean electronic permittivity is 3.57."]}, "run_times": {"this_property": ["HSE06 single point (23 atoms, 9 k-points): 16 s on 16 vCPUs (AMD EPYC).", "HSE06 DFPT permittivity and Born charges with their ground state (23 atoms, 9 k-points): 4.3 min on 16 vCPUs (AMD EPYC).", "r²SCAN DFPT permittivity and Born charges with their ground state (23 atoms, 9 k-points): 94 s on 4 vCPUs (AMD EPYC).", "r²SCAN DFPT permittivity and Born charges with their ground state (23 atoms, 36 k-points, 36-point k-mesh for the density and further k-points of its own for the field's response): 46 s on 4 vCPUs (AMD EPYC 9R45).", "Together these used 82 vCPU-minutes."]}}